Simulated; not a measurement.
{"formula": "Fe", "space_group": "P6_3/mmc", "property": "shifts of the vibrations at Γ with pressure", "method": {"name": "harmonic modes at Γ, from force constants by displacements in r²SCAN, in cells with 2% less and more volume, with the shape and atoms relaxed, in the same magnetic order", "program": "The DFT code, with our own scripts for the modes and their slopes", "known_error": "In our only test on a metal, Sb, the slope was nearly twice the measured one, while in 14 insulators without moments, half of 62 measured slopes, all under 10 cm⁻¹ per GPa, were met within 0.4."}, "notes": ["A Grüneisen parameter is −d ln ν/d ln V, and a slope is that times the frequency over the bulk modulus, both at zero pressure and 0 K.", "A line whose frequency is imaginary or zero is given no shift.", "A negative frequency is an imaginary one.", "The k-points can move a metal's low modes far: in our tests a denser mesh raised one by half in one metal, and made a large imaginary one real in another.", "The remaining notes are on the crystal's structure and ground state.", "r²SCAN can give a metal moments that are too large, or that the real one lacks, and can choose the wrong order."], "caution": "The crystal's structure or ground state is in some doubt; see the notes after the results.", "structure": {"cell": {"a": 2.531, "c": 4.39}, "sites": [["Fe", "2c", "1/3", "2/3", 0.25]], "relaxed_in": "r²SCAN", "starting_structure": "a calculated one from the Materials Project"}, "values": {"highest_mode_slope_cm-1_per_GPa": null, "highest_mode_gruneisen_parameter": null, "least_gruneisen_parameter_of_modes_from_50_cm-1": null, "modes": [{"frequency_cm-1": -116, "symmetry": "E2g", "allowed_in": "Raman", "gruneisen_parameter": null, "slope_cm-1_per_GPa": null}, {"frequency_cm-1": 323, "symmetry": "B1g", "allowed_in": "neither Raman nor infrared", "gruneisen_parameter": null, "slope_cm-1_per_GPa": null}], "bulk_modulus_GPa": 147, "percent_change_of_axes_for_1_percent_of_volume": {"a": 0.34, "c": 0.33}}, "measured": ["Measured: bulk modulus 172 GPa (ϵ (hcp), 300 K, high-pressure phase, extrapolated to zero pressure, centroid of several studies, static and shock compression).", "Measured: bulk modulus 160 GPa (hcp (ε), approximate; high-pressure phase, extrapolated to zero pressure, compression equation of state).", "Measured: bulk modulus 163 GPa (hcp, 298 K, Vinet EoS fit, extrapolated to zero pressure, high-pressure X-ray diffraction)."], "ground_state": {"method": "r²SCAN", "program": "dft", "energy_above_hull_meV_per_atom": 168, "magnetic_order": "ferromagnetic"}, "notes_on_the_results": {"notes": ["An imaginary frequency means that in r²SCAN the crystal would distort along that vibration. Moving the atoms along the vibration at 116i cm⁻¹ would lower the space group to Cmcm, or further, depending on how its components are combined.", "No shift counts as a value, since the structure is unstable as calculated.", "Its harmonic spectrum, by frozen waves, has a mode of 121i cm⁻¹ at Γ, so the crystal may distort at 0 K, and all of this is for the undistorted structure. r²SCAN can invent an imaginary mode in a magnetic metal: in our test it gave a stable ferromagnet (hcp Co) a large one, in two programs. But 14% of the modes in its spectrum are imaginary, against 1% in that test.", "The remaining notes are on the crystal's structure and ground state.", "Another structure of this formula, a measured one (COD 9006587) in space group Im-3m, lies 168 meV per atom below the crystal."]}, "run_times": {"this_property": ["r²SCAN relaxation in a fixed cell, 7 runs (2 atoms, 10,140 k-points, spin-polarised, 1 step): 6 to 10 s each on 16 vCPUs (AMD EPYC), summing to 56 s.", "r²SCAN finite-difference Γ-point phonons with their ground state, 3 runs (2 atoms, 10,140 k-points, spin-polarised): 53 to 54 s each on 16 vCPUs (AMD EPYC), summing to 2.7 min.", "Together these used 58 vCPU-minutes."]}}